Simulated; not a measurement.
{"formula": "(C2H10N2)(C4H2O4)", "space_group": "P-1", "property": "relaxed structure and formation energy", "method": {"name": "r²SCAN+rVV10", "program": "dft", "known_error": "On molecular and organic crystals with hydrogen in our tests, none with a Hubbard U, it put 14 formation energies 0.1 eV per atom below their measured enthalpies, and made volumes 5% too small, on average. Its competing phases and elements may have used any of our builds. Put on one zero, their energies agreed within 0.13 meV per atom in nine of ten, but about one magnetic run in fifty ended in another state."}, "notes": ["The hull is built from a list of measured and predicted phases of these elements, in the same method. Most of those were relaxed by a learned potential and then loosely by DFT, which in a few left the potential's cell as it was.", "The formation energy leaves out zero-point energy, which matters with so much hydrogen, and in our tests those of compounds rich in N–H bonds lay 0.06 to 0.19 eV per atom below their measured enthalpies.", "The cohesive energy is relative to free atoms, and not to free molecules.", "An organic compound can lie far above the hull and still keep, since its bonds change only over high barriers.", "A label such as C1 counts that element's sites, in the structure's order.", "The formation energy is relative to graphite, H₂ molecules, O₂ molecules and N₂ molecules.", "In a crystal of molecules, the gap in r²SCAN+rVV10 was typically 35 to 45% narrower than by G₀W₀ in our tests."], "structure": {"cell": {"a": 5.011, "b": 5.602, "c": 7.076, "alpha": 89.95, "beta": 103.52, "gamma": 100.99}, "sites": [["C", "2i", 0.1031, 0.4191, 0.0406], ["C", "2i", 0.1137, 0.0475, 0.5688], ["C", "2i", 0.3265, 0.9048, 0.6649], ["H", "2i", -0.0015, 0.2289, 0.0358], ["H", "2i", 0.1024, 0.4593, 0.3308], ["H", "2i", 0.1549, 0.2396, 0.6119], ["H", "2i", 0.262, 0.4324, 0.9566], ["H", "2i", 0.3262, 0.6868, 0.2542], ["H", "2i", 0.4133, 0.411, 0.2933], ["O", "2i", 0.2661, 0.6741, 0.6404], ["O", "2i", 0.4427, 0.9804, 0.2366], ["N", "2i", 0.2436, 0.498, 0.2444]], "relaxed_in": "r²SCAN+rVV10", "before_relaxation": {"source": "a measured one from the Crystallography Open Database", "space_group": "P-1", "cell": {"a": 5.068, "b": 5.592, "c": 7.247, "alpha": 91.98, "beta": 103.96, "gamma": 99.5}, "sites": [["C", "2i", 0.1034, 0.4186, 0.0384], ["C", "2i", 0.1149, 0.0497, 0.5643], ["C", "2i", 0.3261, 0.9068, 0.6637], ["H", "2i", 0.0074, 0.2474, 0.0261], ["H", "2i", 0.1142, 0.4615, 0.3126], ["H", "2i", 0.1475, 0.2203, 0.5951], ["H", "2i", 0.2441, 0.4298, 0.9637], ["H", "2i", 0.3059, 0.658, 0.2543], ["H", "2i", 0.381, 0.4136, 0.2822], ["O", "2i", 0.2645, 0.6762, 0.6448], ["O", "2i", 0.4452, 0.9772, 0.242], ["N", "2i", 0.2392, 0.4953, 0.2414]]}}, "values": {"formation_energy_eV_per_atom": -0.508, "energy_above_hull_meV_per_atom": 125, "cohesive_energy_eV_per_atom": 4.48, "band_gap_eV": 3.39, "gap_is_direct": false, "least_direct_gap_eV": 3.49, "density_g_per_cm3": 1.54, "volume_Å3_per_atom": 7.89, "magnetic_order": "none", "dimensions_of_bonding": 0, "is_polar": false, "nearest_neighbours_Å": {"H–N": 1.03, "C–H": 1.09, "C–O": 1.26}, "neighbours": {"C1": "2 H at 1.09 Å (108° apart), 1 N at 1.48 Å and 1 C at 1.52 Å (N–C–C 109°)", "C2": "1 H at 1.09 Å and 2 C at 1.33 and 1.49 Å (C–C–C 123°)", "C3": "2 O at 1.26 and 1.27 Å (124° apart) and 1 C at 1.49 Å", "H1, H3 and H4": "1 C at 1.09 Å", "H2": "1 N at 1.03 Å, facing 1 O at 1.91 Å (N–H···O 150°)", "H5 and H6": "1 N at 1.05 to 1.06 Å, facing 1 O at 1.65 to 1.72 Å (N–H···O 167 to 172°)", "O1 and O2": "1 C at 1.26 to 1.27 Å", "N": "3 H (1 at 1.03, 1 at 1.05 and 1 at 1.06 Å) and 1 C at 1.48 Å"}, "lowest_mixture_of_other_formulas": [{"formula": "(NH4)2CO3·H2O", "space_group": "Pnma", "share_of_atoms": 0.354, "formation_energy_eV_per_atom": -0.855, "structure_is_from": "OQMD"}, {"formula": "NH3·H2O", "space_group": "Pbca", "share_of_atoms": 0.292, "formation_energy_eV_per_atom": -0.675}, {"formula": "C", "share_of_atoms": 0.229}, {"formula": "H2O", "space_group": "R-3", "share_of_atoms": 0.125, "formation_energy_eV_per_atom": -1.067, "structure_is_from": "the Materials Project"}], "energy_above_that_mixture_meV_per_atom": 125}, "measured": ["Measured at 120 K: a = 5.068 Å, b = 5.592 Å, c = 7.247 Å, α = 91.98°, β = 103.96° and γ = 99.50° (Crystal Structure Report Archive 507, 2008; COD 1520166). The relaxed volume is 3.4% smaller. In the measured cell, the relaxed fractional coordinates put every atom but H within 0.05 Å of its measured place, and every H within 0.18 Å. A measured place of H is often rough, above all where it was found with X-rays, which hardly see H and put it too near the atom that it is bonded to.", "Measured: volume 8.17 Å³/atom (120 K, diffraction)."], "notes_on_the_results": {"notes": ["DFT reaches this structure both by itself and after a learned potential has taken the relaxation's first steps. No distortion of lower symmetry was looked for, except any that an order of spins or orbitals brings, so the crystal may be unstable against one.", "The strongest bonds, judged by their lengths, form separate C₂H₁₀N₂ and C₄H₂O₄ groups, and the shortest contact between those is H–O at 1.65 Å. Between atoms other than H it is O–N at 2.70 Å.", "Another structure of this formula, a measured one (COD 2010804) in space group P2_1, made of separate C₆H₁₂O₄N₂ molecules, lies 1 meV per atom below the crystal, which counts as a tie, and its volume is about 3% larger.", "No moments survive from a start with parallel spins.", "The band gap is indirect, from a point near k = (0.29, 0, −0.25) to the zone-boundary point k = (0.5, −0.5, 0). The least direct gap lies at a point near k = (−0.4, 0.52, 0.11). Here k is in the reciprocal axes of the conventional cell."]}, "run_times": {"relaxation_and_ground_state": ["The learned potential PET-MAD, first guess at the structure, which DFT may not use (24 atoms): 25 s on 4 vCPUs (AMD EPYC).", "r²SCAN+rVV10 single point, 2 runs (24 atoms, spin-polarised): 7 s (48 k-points) and 7 s (60 k-points) on 16 vCPUs.", "r²SCAN+rVV10 relaxation, 4 runs (24 atoms): from 8 s (36 k-points, 8 steps) to 15 s (36 k-points, 11 steps) on 16 vCPUs (AMD EPYC), summing to 48 s.", "r²SCAN+rVV10 single point with band energies, 3 runs (24 atoms, 60 k-points): from 6 s (bands at 52 k-points) to 9 s (bands at 30 k-points) on 16 vCPUs, summing to 23 s.", "Together these used 24 vCPU-minutes."]}}